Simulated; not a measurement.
{"formula": "K3Cu8Se6", "space_group": "C2/m", "property": "optical response and colour of a metal", "method": {"name": "r²SCAN", "program": "dft", "known_error": "In our tests on 21 metals, its reflectance near 633 nm missed the measured one by 4 percentage points in the median, but by 19 to 28 in copper, TiN and AuAl₂, and in an earlier test by 38 in VN."}, "notes": ["The spectrum is that of independent particles, without local fields or spin–orbit coupling. The free electrons' damping isn't calculated, but taken as 0.1 eV. The transitions between bands are smeared by 0.1 eV, and their lifetimes, which would smooth peaks and dips, are left out.", "A reflectance is a flat surface's at normal incidence, and the colour is that of its mirror reflection in daylight. They and ε are means over polarisations. The film is free-standing and has that mean ε, and the sunlight is AM1.5G. The sphere is far smaller than the wavelength, and a value for a range is a mean over photon energy.", "r²SCAN puts the filled d bands of Cu too high, so any transitions from them begin too low, in a true metal by some tenths of an eV.", "The lowest plasmon is taken as the first energy at which ε₁ rises through zero with an ε₂ under 2, or under 5 if that zero is sharp. The strongest peak of energy loss can lie far higher. Over 8 eV ε₁ often grazes zero, so the plasmon can be many eV wide, and another zero could have counted. Its energy hasn't been tested against measurement."], "structure": {"cell": {"a": 17.939, "b": 3.955, "c": 10.082, "beta": 105.69}, "sites": [["K", "2a", 0, 0, 0], ["K", "4i", 0.1901, 0, 0.2987], ["Cu", "4i", 0.0174, 0, 0.6364], ["Cu", "4i", 0.1979, 0, 0.9112], ["Cu", "4i", 0.3953, 0, 0.2183], ["Cu", "4i", 0.4217, 0, 0.4707], ["Se", "4i", 0.1566, 0, 0.6477], ["Se", "4i", 0.3413, 0, 0.9769], ["Se", "4i", 0.4612, 0, 0.7135]], "relaxed_in": "r²SCAN", "starting_structure": "a measured one from the Crystallography Open Database"}, "values": {"unscreened_plasma_energy_of_free_electrons_eV": 1.58, "least_unscreened_plasma_energy_over_polarisations_eV": 0.49, "polarisation_of_plasmon_and_onset": "in the direction in which the crystal conducts best", "lowest_plasmon_eV": 13.99, "interband_onset_eV": null, "reflectance_percent": {"450 nm": 23, "550 nm": 26, "633 nm": 24, "650 nm": 24}, "permittivity_at_633_nm": {"ε1": 7.5, "ε2": 3.2}, "interband_ε2": {"0.5 eV": 3.9, "0.75 eV": 1.4, "1 eV": 1.9, "1.25 eV": 1.6, "1.5 eV": 2.0, "2 eV": 3.2, "3 eV": 3.4, "5 eV": 5.9}, "colour_CIELAB": {"L*": 57, "a*": -4, "b*": 3, "C*": 5}, "sunlight_absorbed_by_an_opaque_piece_percent": 75, "daylight_through_a_10_nm_film_percent": 62, "width_of_hyperbolic_range_eV": 0.41, "absorption_of_a_small_sphere_in_water_um2_per_um3": {"400 to 700 nm": 8.0, "700 to 1350 nm": 3.3}, "mean_interband_ε2_from_800_to_2500_nm": 1.8}, "ground_state": {"method": "r²SCAN", "program": "dft", "energy_above_hull_meV_per_atom": 14, "magnetic_order": "none"}, "notes_on_the_results": {"notes": ["The free electrons' plasma energy is 1.58 eV (2.2 along b, 1.5 at 47° from c and 0.5 at 32° from a). The plasmon is given for light polarised in the direction in which the crystal conducts best. That polarisation's ε₁ first rises through zero at 0.96 eV, but with an ε₂ of 3.1 that is too damped to count as a plasmon. With such a loss a zero counts only if its width is under a fifth of its energy, and this one's width is 0.90 eV. The lowest zero that is sharp, or has little loss, is the plasmon at 13.99 eV.", "Up to 8 eV, the mean ε₂ of the transitions between bands has local peaks of 4.8 at 2.4 eV and 7.4 at 7.2 eV. For light polarised in the direction in which the crystal conducts best, the ε₂ of the transitions between bands is already over 1 at 0.3 eV, the lowest energy that is looked at, so no onset is given. But it falls under 1 higher up. Counting only energies below 5 eV, it stays there longest from 1.13 eV, and that stretch ends at 1.68 eV. A clear window, in which it stays under 1 just above the plasmon, is looked for only where the plasmon lies under 5 eV.", "At 633 nm, depending on the polarisation, the reflectance runs from 22 to 27%, a contrast of 4 points by the unrounded values.", "Between 0.5 and 5 eV, a small sphere of it in water absorbs with its most prominent peak at 0.67 eV, where its cross-section for each volume is 12 μm² per μm³ and ε is −1.8 + 2.5i for the polarisation that absorbs most. By 5 eV that cross-section has risen further, to 33. The sphere's plasmon needs ε₁ near −3.5 and a small ε₂.", "From 0.3 eV, the lowest energy that is looked at, to 0.71 eV the crystal is hyperbolic: ε₁ is negative for one polarisation and positive for another, and in both larger in size than ε₂. The loss matters least at 0.52 eV, where ε is −15 + 6.0i along b and 6.5 + 1.5i at 35° from a. Its upper end is set by the negative ε₁, and just beyond it ε is −3.3 + 3.5i along b."]}, "run_times": {"this_property": ["r²SCAN single point with independent-particle optics (17 atoms, 192 k-points, 96-point k-mesh for the optics, 237 bands, k·p interpolation between the k-points): 79 s on 16 vCPUs (AMD EPYC)."]}}